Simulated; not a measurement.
{"formula": "BaNiAl4", "space_group": "Cmcm", "property": "electric field gradients and quadrupole couplings", "method": {"name": "r²SCAN", "program": "our DFT code", "known_error": "In our tests on 74 crystals, 83 quadrupole couplings of various elements lay typically 10% from the measured ones, and within 25% four times in five, though small ones can be far off."}, "notes": ["The gradients are for atoms at rest. Vzz is the tensor's principal value of largest size. A coupling is the size of eQVzz/h, for the isotope's tabulated quadrupole moment Q (Stone, IAEA, INDC(NDS)-0833, 2021). A site's number counts its element's sites in the structure's order.", "The gradient at Ni is less sure than the known error says. In our repeats of gradients over 0.3 × 10²¹ V/m² that passed our other checks, our DFT code's and VASP's sizes differed by over a quarter at 17 of 48 sites of Ni and 12 of 44 of Ir, against 4% of all others."], "caution": "Some of these results are doubtful; see the notes after them.", "values": {"sites": {"Ba": {"Vzz_1e21_V_per_m2": 6.96, "asymmetry": 0.6, "isotope": "137Ba", "quadrupole_coupling_size_MHz": 39.7, "highest_NQR_line_MHz": 21.0}, "Ni": {"Vzz_1e21_V_per_m2": -1.17, "asymmetry": 0.2, "isotope": "61Ni", "quadrupole_coupling_size_MHz": 4.58, "highest_NQR_line_MHz": 2.31}, "Al1": {"Vzz_1e21_V_per_m2": 0.93, "asymmetry": 0.97, "Vzz_axis": "at 51° to its shortest bond (to Al)", "isotope": "27Al", "quadrupole_coupling_size_MHz": 3.29, "highest_NQR_line_MHz": 0.875}, "Al2": {"Vzz_1e21_V_per_m2": -3.24, "asymmetry": 0.27, "Vzz_axis": "along b (towards a neighbouring Ni)", "isotope": "27Al", "quadrupole_coupling_size_MHz": 11.5, "highest_NQR_line_MHz": 3.4}, "Al3": {"Vzz_1e21_V_per_m2": 2.95, "asymmetry": 0.41, "Vzz_axis": "along b", "isotope": "27Al", "quadrupole_coupling_size_MHz": 10.5, "highest_NQR_line_MHz": 3.05}}}, "structure": {"cell": {"a": 4.197, "b": 16.809, "c": 6.861}, "sites": [["Ba", "4c", 0, 0.3847, 0.25], ["Ni", "4c", 0, 0.7238, 0.25], ["Al", "4a", 0, 0, 0], ["Al", "4c", 0, 0.5847, 0.25], ["Al", "8f", 0, 0.1991, 0.0596]], "relaxed_in": "r²SCAN", "starting_structure": "a guess, made by putting other elements into a known structure and scaling its cell"}, "ground_state": {"method": "r²SCAN", "program": "our DFT code", "energy_above_hull_meV_per_atom": 177, "magnetic_order": "none"}, "notes_on_the_results": {"notes": ["By Löwdin's projections, Al1's p orbital along the axis of Vzz holds 0.60 electrons, and the two across it 0.66 each on average; Al2's p orbital along the axis of Vzz holds 0.75 electrons, and the two across it 0.59 each on average; Al3's p orbital along the axis of Vzz holds 0.63 electrons, and the two across it 0.77 each on average. These counts move charge from anions to cations, so they compare only between sites with like neighbours, and to about 0.03 electron. In our tests an imbalance of under 0.2 electron followed the gradient poorly.", "At Ba and Ni, a coarser mesh of k-points may change the gradient by up to a quarter, or by 0.04 × 10²¹ V/m² where it is small.", "Where the asymmetry is near 1, Vzz's sign and axis say little.", "The remaining notes are on the crystal's structure and ground state.", "Another structure of this formula, one from Alexandria in space group Pmma, lies 154 meV per atom below the crystal."]}, "run_times": {"this_property": ["Our DFT code, r²SCAN single point with electric field gradients (12 atoms, 750 k-points): 16 s on 16 vCPUs (Intel Xeon).", "Our DFT code, r²SCAN single point with electric field gradients (12 atoms, 360 k-points): 49 s on 4 vCPUs (Intel Xeon).", "Our DFT code, r²SCAN single point (12 atoms, 360 k-points): 39 s on 4 vCPUs (Intel Xeon).", "Together these used 10 vCPU-minutes."]}}